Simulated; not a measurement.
{"formula": "Ta2Fe3Al", "space_group": "P6_3/mmc", "property": "relaxed structure and formation energy", "method": {"name": "r²SCAN", "program": "dft", "known_error": "On magnetic metals in our tests, it missed measured formation enthalpies by 0.08 eV per atom and volumes by 2% on average. Its competing phases and elements may have used any of our builds. Put on one zero, their energies agreed within 0.13 meV per atom in nine of ten, but about one magnetic run in fifty ended in another state."}, "notes": ["A learned potential took the relaxation's first steps, and DFT finished it. No distortion of lower symmetry was looked for, except any that an order of spins or orbitals brings, so the crystal may be unstable against one.", "The values with spin–orbit coupling rest on a further run, with no atom moved and the spins started along c. All the others leave it out.", "The hull is built from a list of measured and predicted phases of these elements, in the same method. Most of those were relaxed by a learned potential and then loosely by DFT, which in a few left the potential's cell as it was.", "In our tests the cohesive energies of 22 transition metals missed by 0.4 eV per atom on average, and a compound carries its elements' errors in proportion.", "The states at the Fermi level are averaged over about 0.1 eV.", "The formation energy is relative to bcc Ta, ferromagnetic bcc Fe and fcc Al.", "Our list of phases has no other structure of this formula, so none was compared.", "r²SCAN puts the magnetic metals Cr, Fe and Co too low in energy beside many of their compounds, so one that has been made can seem unstable, most of all where that element is among its competing phases. In our tests, the formation energies of CoSb, Co₂P, Zr₂Co, HfCo₂, FeGe, FeSi and Cr₃Si lay about 0.1 to 0.2 eV per atom above measured ones, but those of Pt's alloys with Cr or Fe (CrPt₃, FePt, FePt₃ and Fe₃Pt) lay about as far below.", "r²SCAN can give a metal moments that are too large, or that the real one lacks, and can choose the wrong order."], "structure": {"cell": {"a": 4.847, "c": 8.059}, "sites": [["Ta", "4f", "1/3", "2/3", 0.0639], ["Fe", "6h", 0.828, 0.656, 0.25], ["Al", "2a", 0, 0, 0]], "relaxed_in": "r²SCAN", "before_relaxation": {"source": "a calculated one from the Alexandria database", "space_group": "P6_3/mmc", "cell": {"a": 4.873, "c": 7.954}, "sites": [["Ta", "4f", "1/3", "2/3", 0.0637], ["Fe", "6h", 0.8276, 0.6552, 0.25], ["Al", "2a", 0, 0, 0]]}}, "values": {"formation_energy_eV_per_atom": -0.241, "energy_above_hull_meV_per_atom": 0, "cohesive_energy_eV_per_atom": 5.82, "band_gap_eV": 0.0, "states_at_fermi_level_per_eV_per_atom": 0.53, "unenhanced_sommerfeld_coefficient_mJ_per_K2_per_mol_of_atoms": 1.24, "density_g_per_cm3": 11.27, "volume_Å3_per_atom": 13.66, "magnetic_order": "antiferromagnetic", "kind_of_order_is_decided_in_this_method": true, "net_moment_μB_per_formula_unit": 0.0, "formation_energy_with_spin_orbit_eV_per_atom": -0.246, "band_gap_with_spin_orbit_eV": 0.0, "states_at_fermi_level_with_spin_orbit_per_eV_per_atom": 0.5, "dimensions_of_bonding": 3, "is_polar": false, "nearest_neighbours_Å": {"Fe–Fe": 2.35, "Fe–Al": 2.48, "Ta–Al": 2.85}, "neighbours": {"Ta": "3 Al at 2.85 Å, 9 Fe (6 at 2.85 and 3 at 2.87 Å) and 4 Ta (3 at 2.98 and 1 at 3.00 Å)", "Fe": "4 Fe (2 at 2.35 and 2 at 2.50 Å), 2 Al at 2.48 Å and 6 Ta (4 at 2.85 and 2 at 2.87 Å) [icosahedron]", "Al": "6 Fe at 2.48 Å and 6 Ta at 2.85 Å [icosahedron]"}, "lowest_mixture_of_other_formulas": [{"formula": "Fe2TaAl", "space_group": "Fm-3m", "share_of_atoms": 0.667, "formation_energy_eV_per_atom": -0.289, "structure_is_from": "the Materials Project"}, {"formula": "Ta7Fe6", "space_group": "R-3m", "share_of_atoms": 0.167, "formation_energy_eV_per_atom": -0.089, "structure_is_from": "the Materials Project"}, {"formula": "Ta6Fe7", "space_group": "R-3m", "share_of_atoms": 0.167, "formation_energy_eV_per_atom": -0.094, "structure_is_from": "the Materials Project"}], "energy_above_that_mixture_meV_per_atom": -17}, "notes_on_the_results": {"notes": ["The relaxed crystal is itself among the listed phases, one from our own calculations."]}, "run_times": {"relaxation_and_ground_state": ["The learned potential PET-OMat, first guess at the structure, which DFT may not use (12 atoms): 9 s on 4 vCPUs (AMD EPYC).", "r²SCAN single point, 6 runs (12 atoms): from 9 s (75 k-points, spin-polarised) to 22 s (320 k-points, spin-polarised, light settings) on 4 vCPUs (AMD EPYC), summing to 92 s.", "r²SCAN single point, 16 runs (spin-polarised): from 10 s (24 atoms, 192 k-points, light settings) to 27 s (12 atoms, 320 k-points, light settings) on 16 vCPUs (AMD EPYC), summing to 4.5 min.", "r²SCAN relaxation, 3 runs (12 atoms, 320 k-points, spin-polarised): from 15 s (6 steps) to 34 s (5 steps) on 16 vCPUs (AMD EPYC), summing to 66 s.", "r²SCAN single point (12 atoms, 320 k-points, spin-polarised, light settings): 35 s on 4 vCPUs (AMD EPYC).", "r²SCAN single point with band energies (12 atoms, 600 k-points, bands at 128 k-points, spin-polarised): 29 s on 16 vCPUs (AMD EPYC).", "r²SCAN single point with density of states (12 atoms, 144 k-points, 1,152-point k-mesh for the density of states, spin-polarised): 16 s on 16 vCPUs (AMD EPYC).", "r²SCAN+SOC single point with density of states (12 atoms, 144 k-points, 1,152-point k-mesh for the density of states): 42 s on 16 vCPUs (AMD EPYC).", "Together these used 2.0 vCPU-hours."]}}